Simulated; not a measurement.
{"formula": "CaCu(AsO4)(OH)", "space_group": "P2_12_12_1", "property": "a calculation that gave no result", "of": {"calculation": "Bader's analysis"}, "method": {"name": "Bader's analysis, for the crystal as relaxed in r²SCAN+U (U = 3 eV on Cu)", "program": "dft"}, "notes": ["The remaining notes are on the crystal's structure and ground state.", "In our tests on ten oxides and oxychlorides of divalent Cu, the gap in r²SCAN with a U missed measured ones by 0.4 eV on average, and was from 1.0 too narrow to 0.4 too wide.", "r²SCAN+U can choose the wrong magnetic order, or give one to a crystal that really has none."], "caution": "The crystal's structure or ground state is in some doubt; see the notes after the results.", "structure": {"cell": {"a": 5.822, "b": 7.378, "c": 9.241}, "sites": [["Ca", "4a", 0.0215, 0.133, 0.1762], ["Cu", "4a", 0.2502, 0.2544, 0.4997], ["H", "4a", -0.0143, 0.4924, 0.018], ["As", "4a", 0.0155, 0.6191, 0.6682], ["O", "4a", 0.0036, 0.1098, 0.4317], ["O", "4a", 0.005, 0.94, 0.9513], ["O", "4a", 0.0877, 0.7916, 0.5569], ["O", "4a", 0.236, 0.141, 0.7432], ["O", "4a", 0.2438, 0.6007, 0.7802]], "relaxed_in": "r²SCAN+U (U = 3 eV on Cu)", "starting_structure": "a measured one from the Crystallography Open Database"}, "ground_state": {"method": "r²SCAN+U", "program": "dft", "energy_above_hull_meV_per_atom": 0, "magnetic_order": "antiferromagnetic", "kind_of_order_is_decided_in_this_method": false}, "notes_on_the_results": {"notes": ["The DFT code has no result, since this run didn't finish.", "The remaining notes are on the crystal's structure and ground state.", "The magnetic order is undecided, since the lowest states are too close to rank with confidence.", "The gap depends on the order: in r²SCAN+U and on the same k-points, another state, with a net moment of 1.0 μB per formula unit, has a gap that is 0.13 eV narrower."]}, "run_times": {"this_calculation": ["r²SCAN+U single point with Bader charges, stopped by an error, 3 runs (36 atoms, 96 k-points, spin-polarised): 4.1 to 9.8 min each on 16 vCPUs (AMD EPYC), summing to 19 min."]}}